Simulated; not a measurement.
{"formula": "C26H16N2S2", "space_group": "P-1", "property": "refractive index and optical absorption", "method": {"name": "r²SCAN+rVV10 by independent particles, moved to HSE06's gap, without excitons, local fields, phonons or spin–orbit coupling", "program": "dft", "known_error": "In our tests on three crystals of molecules or rare-gas atoms the refractive index was 6 to 9% too high, partly because their relaxed cells are denser than the measured ones."}, "notes": ["Local fields, which are strong in a molecule or a molecular ion, would lower the index most along its bonds, and can halve the birefringence.", "The onsets rest on HSE06's gap, which is too narrow in such crystals, and leave out excitons, which lower a real edge and so take back much of that error, or reverse it. In our two tests, that gap lay 0.3 and 0.4 eV above the measured edge of absorption.", "Coordinates of k are in the reciprocal axes of the conventional cell."], "caution": "The crystal's structure or ground state is in some doubt; see the notes after the results.", "values": {"refractive_index_at_long_wavelengths": 2.21, "electronic_permittivity": 4.9, "refractive_index_at_589_nm": 3.14, "refractive_index_at_589_nm_by_polarisation": {"at 33° from b": 1.64, "at 27° from a": 2.26, "at 25° from c": 4.66}, "birefringence_at_long_wavelengths": 1.193, "birefringence_at_589_nm": 3.023, "abbe_number": null, "onset_of_direct_absorption_at_1_per_μm_eV": 2.19, "onset_above_band_gap_eV": 0.0, "onset_of_direct_absorption_at_10_per_μm_eV": 2.19, "direct_absorption_at_589_nm_per_μm": 0, "efficiency_of_an_ideal_solar_cell_0.5_μm_thick_by_direct_absorption_percent": 18.8}, "structure": {"cell": {"a": 6.081, "b": 7.96, "c": 9.909, "alpha": 84.4, "beta": 75.17, "gamma": 76.93}, "sites": [["C", "2i", 0.0471, 0.0116, 0.0568], ["C", "2i", 0.0537, 0.3799, 0.7885], ["C", "2i", 0.0634, 0.3143, 0.6596], ["C", "2i", 0.0787, 0.1818, 0.4081], ["C", "2i", 0.1064, 0.1038, 0.2774], ["C", "2i", 0.1296, 0.7233, 0.5185], ["C", "2i", 0.1419, 0.6526, 0.3916], ["C", "2i", 0.1507, 0.5236, 0.1369], ["C", "2i", 0.262, 0.9368, 0.0817], ["C", "2i", 0.274, 0.1604, 0.4676], ["C", "2i", 0.2955, 0.9883, 0.2051], ["C", "2i", 0.3495, 0.5539, 0.3121], ["C", "2i", 0.3533, 0.4906, 0.1873], ["H", "2i", 0.1574, 0.4721, 0.0383], ["H", "2i", 0.2113, 0.351, 0.8262], ["H", "2i", 0.2875, 0.7051, 0.555], ["H", "2i", 0.3908, 0.8461, 0.0125], ["H", "2i", 0.4411, 0.0882, 0.4113], ["H", "2i", 0.4509, 0.938, 0.2429], ["H", "2i", 0.5054, 0.5321, 0.351], ["H", "2i", 0.5132, 0.4149, 0.1269], ["N", "2i", 0.269, 0.2205, 0.587], ["S", "2i", 0.1139, 0.8521, 0.8106]], "relaxed_in": "r²SCAN+rVV10", "starting_structure": "a measured one from the Crystallography Open Database"}, "ground_state": {"method": "r²SCAN+rVV10", "program": "dft", "energy_above_hull_meV_per_atom": 201, "magnetic_order": "none"}, "notes_on_the_results": {"notes": ["Every transition is moved up by 0.49 eV, which makes the least direct gap 2.19 eV, as in HSE06. That is also its band gap, to within 0.02 eV.", "The transition across r²SCAN+rVV10's least direct gap, at the zone-boundary point k = (0.5, 0, 0), is allowed: its Kane energy 2|p|²/m is 1.96 eV, as a mean over polarisations.", "Some polarisation reaches 1 per μm at 2.19 eV, and at 2.99 eV all of them do, a spread of 0.80 eV. The first polarisation lies at 25° from c and the last at 30° from a, 85° apart.", "Up to 9 eV, the mean ε₂, smoothed by 0.1 eV, has 7 peaks, of which the lowest in energy and the most prominent are 8.4 at 2.4 eV, 5.1 at 4.4 eV, 2.1 at 6.3 eV and 2.3 at 8.7 eV.", "The mean index doesn't rise from 656 nm to 486, where it is 2.66 and 2.07, so it has no Abbe number.", "Sunlight (AM1.5G) offers 10.9 mA/cm² above the band gap of 2.18 eV, of which a film 500 nm thick on a mirror, with no reflection at its front, absorbs 10.8. With only the radiative loss of a perfect absorber with that gap, a film's efficiency would be 18.8%.", "The remaining notes are on the crystal's structure and ground state.", "Its volume ends 6% smaller than in the measured structure from which it began. The calculation leaves out thermal and zero-point expansion.", "In our tests on crystals of molecules, so narrow a gap in r²SCAN+rVV10 was typically 25 to 40% narrower than HSE06's, which may itself be too narrow."]}, "run_times": {"this_property": ["HSE06 single point with band energies (46 atoms, 24 k-points, bands at 8 k-points): 20 s on 32 vCPUs (AMD EPYC).", "r²SCAN+rVV10 single point with independent-particle optics (46 atoms, 48 k-points, 24-point k-mesh for the optics, 182 bands, k·p interpolation between the k-points): 59 s on 16 vCPUs (Intel Xeon).", "r²SCAN+rVV10 single point with independent-particle optics (46 atoms, 48 k-points, 1 k-point for the optics, 60 empty bands): 25 s on 16 vCPUs (AMD EPYC).", "Together these used 33 vCPU-minutes."]}}